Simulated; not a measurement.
{"formula": "Mn2Pt4Cu3", "space_group": "C2/m", "property": "plasma frequency and Fermi velocity", "method": {"name": "r²SCAN", "program": "The DFT code and BoltzTraP2 26.3.1", "known_error": "In our tests on 28 metals, its plasma frequencies missed the measured ones by 13% in the median and were mostly too high, most of all in the magnets Fe and FeSn, at 1.7 and 2.6 times the measured."}, "notes": ["BoltzTraP2 interpolated the bands from 1828 irreducible k-points. The sums over the Fermi surface are at 300 K, without spin–orbit coupling. The plasma frequency is Drude's, unscreened. All electrons are taken to have one mean free path λ, which isn't calculated. Correlations that make electrons heavier are left out.", "These are the figures of the magnetic order that is given, and can change much with that order.", "The remaining notes are on the crystal's structure and ground state.", "r²SCAN can give a metal moments that are too large, or that the real one lacks, and can choose the wrong order."], "values": {"plasma_frequency_eV": 3.28, "rms_fermi_velocity_1e5_m_per_s": 4.09, "resistivity_times_mean_free_path_1e-16_ohm_m2": 20.6, "lowest_plasma_frequency_eV": 2.86, "highest_plasma_frequency_eV": 3.91, "resistivity_times_mean_free_path_along_best_axis_1e-16_ohm_m2": 15.4, "resistivity_times_mean_free_path_along_worst_axis_1e-16_ohm_m2": 26.5}, "structure": {"cell": {"a": 8.367, "b": 3.87, "c": 8.061, "beta": 107.08}, "sites": [["Mn", "4i", 0.3286, 0, 0.7763], ["Pt", "4i", 0.011, 0, 0.3374], ["Pt", "4i", 0.3353, 0, 0.1126], ["Cu", "2a", 0, 0, 0], ["Cu", "4i", 0.3383, 0, 0.4485]], "relaxed_in": "r²SCAN", "starting_structure": "a calculated one from the Alexandria database"}, "ground_state": {"method": "r²SCAN", "program": "dft", "energy_above_hull_meV_per_atom": 33, "magnetic_order": "antiferromagnetic"}, "notes_on_the_results": {"notes": ["The plasma frequency is 3.91 eV normal to the ab plane, 2.97 along b and 2.86 along a, with a root mean square of 3.28. On their own k-mesh, these sums have 0.34 states per eV and atom at the Fermi level.", "The resistivity times λ is 15.4 × 10⁻¹⁶ Ω m² normal to the ab plane, 23.3 along b and 26.5 along a, with a harmonic mean of 20.6."]}, "run_times": {"this_property": ["r²SCAN single point with band energies, 18 runs (18 atoms, 405 k-points, spin-polarised): from 45 s (bands at 82 k-points) to 84 s (bands at 261 k-points) on 16 vCPUs (AMD EPYC), summing to 21 min.", "BoltzTraP2, band interpolation and Boltzmann transport, 4 runs (18 atoms): from 5 s (14 bands, 82 irreducible k-points) to 21 s (16 bands, 1,828 irreducible k-points) on 4 vCPUs (AMD EPYC), summing to 41 s.", "Together these used 5.6 vCPU-hours."]}}